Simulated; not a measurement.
{"formula": "Co2Sb3Te", "space_group": "Pm", "property": "orbital make-up of the electronic states", "method": {"name": "r²SCAN, with Löwdin's projections of the states", "program": "our DFT code", "known_error": "In our tests on 61 crystals, our DFT code and VASP agreed within 0.05 eV on a centre and 1 point on a share nine times in ten, but another choice of orbitals often changes a share by 10 to 60% of itself, and typically moves a centre by 0.1 eV, or by 0.3 for an early metal's d and 0.7 for a metal's p."}, "notes": ["Our DFT code projects the states on free atoms' orbitals, made orthogonal by Löwdin's method, and our own script averages over energy, so counts and shares are approximate.", "A shell's centre is the mean energy of the middle 80% of its filled states, over all its element's atoms, and its marks are the means around their 10% and 90% points. Its count includes its share of the bonds, so a formally empty shell has one too.", "Energies are from the Fermi level, and states are counted down to −12 eV, or −17 for Sb 5s, Sb 5p, Te 5s and Te 5p. A shell may have gaps between its marks, so its centre is a mean and needn't be a level. Weight in a distant band can pull a mark far out, and the centre too.", "Densities of states are of both spins, and are converged to about 5%, except beside narrow peaks and in dips. Those at the Fermi level are averaged over about 0.1 eV, so beside a steep edge they take in its tail.", "The rest of the states lies in shells that aren't named, such as most elements' outer s, or in no orbital, as between the atoms. Most metals' empty p shells aren't projected on, so their neighbours' counts and shares take in part of that weight.", "These states are calculated without spin–orbit coupling, which would split Sb 5p and Te 5p.", "The remaining notes are on the crystal's structure and ground state.", "r²SCAN puts the magnetic metals Cr, Fe and Co too low in energy beside many of their compounds, so this crystal's energy above the hull may be too high."], "values": {"filled_shells": {"Co 3d": {"electrons_per_atom": 8.0, "centre_eV": -1.64, "lower_mark_eV": -3.3, "upper_mark_eV": -0.8}, "Sb 5s": {"electrons_per_atom": 1.7, "centre_eV": -9.27, "lower_mark_eV": -11.4, "upper_mark_eV": -5.0}, "Sb 5p": {"electrons_per_atom": 3.3, "centre_eV": -3.14, "lower_mark_eV": -7.1, "upper_mark_eV": -0.9}, "Te 5s": {"electrons_per_atom": 1.8, "centre_eV": -11.91, "lower_mark_eV": -13.2, "upper_mark_eV": -7.2}, "Te 5p": {"electrons_per_atom": 4.1, "centre_eV": -3.76, "lower_mark_eV": -6.7, "upper_mark_eV": -1.1}}, "states_at_the_fermi_level_per_eV_per_atom": 0.24, "mean_states_per_eV_per_atom_in_ranges_from_the_fermi_level": {"−1.5 to 0 eV": 1.23, "−0.3 to 0 eV": 0.33, "0 to 0.3 eV": 0.19, "0 to 1.5 eV": 0.39}, "shares_at_the_fermi_level_percent": {"Sb 5p": 39, "Co 3d": 38, "Te 5p": 15, "Sb 5s": 3, "Te 5s": 1, "the rest": 5}, "states_at_the_fermi_level_per_eV_per_atom_of_its_element": {"Co 3d": 0.27, "Sb 5s": 0.013, "Sb 5p": 0.19, "Te 5s": 0.008, "Te 5p": 0.21}}, "structure": {"cell": {"a": 5.341, "b": 3.672, "c": 6.284, "beta": 90.59}, "sites": [["Co", "1a", 0, 0, 0], ["Co", "1b", 0.4959, 0.5, 0.4974], ["Sb", "1a", 0.2087, 0, 0.6397], ["Sb", "1a", 0.7869, 0, 0.358], ["Sb", "1b", 0.719, 0.5, 0.8531], ["Te", "1b", 0.2887, 0.5, 0.1357]], "relaxed_in": "r²SCAN", "starting_structure": "a guess, made by putting other elements into another crystal's structure, and relaxing or resizing it with learned potentials"}, "ground_state": {"method": "r²SCAN", "program": "our DFT code", "energy_above_hull_meV_per_atom": 18, "magnetic_order": "none"}, "notes_on_the_results": {"notes": ["Within 1.5 eV of the Fermi level the density of states, per eV and atom and averaged over about 0.1 eV, is highest (2.69) at −1.40 eV. It stays above half of that from −1.88 to −1.18 eV, which reaches beyond those 1.5 eV. Within 1.5 eV of the Fermi level it is lowest (0.15) at +0.40 eV."]}, "run_times": {"this_property": ["Our DFT code, r²SCAN single point with density of states (6 atoms, 420 k-points, 2,376-point k-mesh for the density of states): 48 s on 16 vCPUs (AMD EPYC)."]}}